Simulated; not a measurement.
{"material": "amorphous Hf₀.₇Mg₀.₃O₁.₇ on monolayer WSe₂", "family": "amorphous insulators on monolayer channels", "design": {"channel": "WSe2", "host": "Hf", "guest": "Mg", "share": 0.3, "nitrogen": 0}, "what": "one periodic stack of amorphous Hf₀.₇Mg₀.₃O₁.₇ and monolayer WSe₂, with two interfaces", "formula": "Hf33Mg14W12H8O84Se24", "method": "A stack is periodic, with one perfect trigonal prismatic sheet of 12 formula units between the two faces of a film of the insulator. The film was melted and quenched alone by the learned potential PET-MAD, with every mass set to 25 u, and four hydrogens on each face, which extra anions balance (two H₂O in an oxide). Restraints kept it within 21 Å, the anions apart, and each hydrogen on an anion near its face. That potential, with D3's dispersion, laid the sheet on the film and set the stack's height. Then r²SCAN+rVV10 relaxed its atoms for up to about eight steps at Γ, and r²SCAN at one other k-point lined up the sheet and the film's middle by the potentials at their atoms. The insulator's edges are medians over 6 cells of the glass alone, which PET-MAD quenched and r²SCAN relaxed. They are from PBE0 with 1/ε∞ of exact exchange, in one snapshot of PET-MAD's zero-point and 300 K vibrations. The sheet is cut from the 2H crystal, as r²SCAN+rVV10 relaxes that. Its edges are the free sheet's in HSE06, each moved as spin–orbit coupling moves r²SCAN's. The code is our DFT code, but for the crystal, the spin–orbit shifts and the glass's ε∞, which are VASP's.", "check_against_measurements": {"summary": "This method failed its check, against 20 barriers for holes by photoemission on MoS₂ and WS₂ of one or more layers. A change of insulator was 1.31 eV off (root mean square), where 0.5 was allowed and predicting no change gives 1.28. The values were 1.0 eV off, and the worst, one each of TiO₂ and ZnO, 2.5 eV. Three changes of channel on silica were 0.95 eV off, against 0.57. Six conduction edges by internal photoemission were from 0.4 eV too low to 1.4 eV too high. These figures are from before hydrogen was tethered to the anions in the melt. The channel's gap, which the barrier for electrons subtracts, is unchecked, as are the density, the permittivity and the bonds.", "properties": {}}, "caveats": ["The barriers rest on the dipoles of the film's faces, which the potential and the assumed amount of hydrogen set, and the standard errors leave that out. The potential feels no long-range field, and nothing keeps a film unpolarised. So a stack's barriers are for the film's middle, between faces whose own can differ by 2 eV. An insulator that is grown on a sheet may meet it quite differently, and its screening of the sheet's gap isn't included.", "A stack has a gap if r²SCAN gives it over 0.3 eV at its one k-point. The others are averaged in, and the mean is unsound if they are the majority.", "By our own rule, a cell is partly crystallised if its cations' strongest Bragg peak is over half a perfect crystal's. Glassy ones have 0.15 to 0.4 of it, and some lie between.", "The hybrid's gaps of these glasses can miss those of real films by about 2 eV either way. Silica's is 9.9 eV against a measured 8.9 (Afanas'ev and Stesmans, 2000).", "The quick quench leaves defects in some films, such as molecules of water, or silicon with under four anions."], "this_stack": {"electron_barrier_ev": 2.2, "hole_barrier_ev": 2.123, "r2scan_gap_at_one_k_point_ev": 2.22}, "mean_of_all_stacks": {"electron_barrier_ev": 1.982, "hole_barrier_ev": 2.342, "percent_with_a_gap": 100.0}, "partly_crystallised": false, "strongest_bragg_peak_of_the_cations": 0.346, "closest_pair_across_without_hydrogen": {"atoms": "Se–O", "angstrom": 3.11}, "hydrogens_on_no_anion": 0, "oxygens_with_two_or_more_hydrogens": 2, "quench_ps": 14.1, "structure_from_learned_potential": {"lattice_angstrom": [[11.424, 0.0, 0.0], [-5.712, 9.894, 0.0], [0.0, 0.0, 23.264]], "sites_fractional": [["W", 0.1703, 0.6713, 0.0616], ["Se", 0.8379, 0.3388, 0.9905], ["Se", 0.8382, 0.3397, 0.1337], ["W", 0.3377, 0.0065, 0.0613], ["Se", 0.0049, 0.6721, 0.9898], ["Se", 0.0047, 0.6715, 0.1338], ["W", 0.1715, 0.172, 0.0615], ["Se", 0.8397, 0.8394, 0.9919], ["Se", 0.8388, 0.8383, 0.1341], ["W", 0.336, 0.5031, 0.0619], ["Se", 0.0036, 0.1713, 0.9908], ["Se", 0.0059, 0.1731, 0.1338], ["W", 0.5037, 0.8393, 0.0627], ["Se", 0.1707, 0.5047, 0.9901], ["Se", 0.171, 0.5052, 0.1335], ["W", 0.5048, 0.3387, 0.0618], ["Se", 0.1706, 0.0048, 0.9899], ["Se", 0.1717, 0.0063, 0.1331], ["W", 0.6724, 0.6715, 0.0627], ["Se", 0.3387, 0.3382, 0.9898], ["Se", 0.3377, 0.3379, 0.1334], ["W", 0.8388, 0.0058, 0.0633], ["Se", 0.5036, 0.6709, 0.9921], ["Se", 0.5034, 0.6702, 0.1329], ["W", 0.6707, 0.174, 0.0628], ["Se", 0.3383, 0.8386, 0.9902], ["Se", 0.3355, 0.8398, 0.1322], ["W", 0.8386, 0.5061, 0.0618], ["Se", 0.505, 0.1722, 0.9901], ["Se", 0.5033, 0.1723, 0.1337], ["W", 0.0057, 0.8379, 0.0622], ["Se", 0.6718, 0.5059, 0.9903], ["Se", 0.6715, 0.5048, 0.1338], ["W", 0.0046, 0.3391, 0.0622], ["Se", 0.672, 0.0074, 0.9933], ["Se", 0.671, 0.0063, 0.1342], ["O", 0.4952, 0.8814, 0.3709], ["O", 0.0424, 0.4181, 0.555], ["O", 0.8511, 0.5237, 0.3024], ["O", 0.3731, 0.1335, 0.3774], ["Hf", 0.6167, 0.4, 0.4242], ["O", 0.1311, 0.3822, 0.769], ["Mg", 0.9726, 0.2639, 0.4241], ["Mg", 0.9331, 0.5084, 0.5353], ["O", 0.8619, 0.1573, 0.347], ["Mg", 0.4712, 0.5692, 0.3487], ["O", 0.2266, 0.6887, 0.7197], ["O", 0.2688, 0.1571, 0.6136], ["Mg", 0.3342, 0.0275, 0.6199], ["Hf", 0.4207, 0.3181, 0.844], ["O", 0.1906, 0.9098, 0.4364], ["Mg", 0.774, 0.4914, 0.8256], ["O", 0.3728, 0.1203, 0.8301], ["O", 0.7545, 0.3987, 0.4952], ["Hf", 0.9269, 0.0257, 0.3555], ["Mg", 0.4383, 0.5192, 0.4723], ["O", 0.1865, 0.1325, 0.7355], ["Hf", 0.5121, 0.625, 0.6103], ["O", 0.4277, 0.1525, 0.6953], ["O", 0.4219, 0.3617, 0.7633], ["Hf", 0.5552, 0.5901, 0.7681], ["Hf", 0.1929, 0.9554, 0.3551], ["O", 0.6951, 0.2182, 0.7554], ["Hf", 0.75, 0.961, 0.8167], ["O", 0.8406, 0.661, 0.8647], ["O", 0.4689, 0.6767, 0.5336], ["O", 0.2177, 0.6426, 0.8397], ["O", 0.1085, 0.8454, 0.7964], ["Hf", 0.2488, 0.5116, 0.705], ["Hf", 0.5646, 0.1351, 0.8188], ["O", 0.0164, 0.775, 0.3413], ["O", 0.0548, 0.4456, 0.6767], ["Hf", 0.9176, 0.3376, 0.7429], ["O", 0.4545, 0.4158, 0.3978], ["O", 0.2479, 0.1805, 0.4736], ["O", 0.5196, 0.5267, 0.8509], ["Hf", 0.8384, 0.044, 0.5153], ["Hf", 0.9792, 0.6034, 0.3891], ["O", 0.6689, 0.8395, 0.8882], ["O", 0.6115, 0.2241, 0.5821], ["O", 0.7158, 0.7641, 0.7959], ["Mg", 0.3442, 0.7618, 0.3205], ["O", 0.128, 0.6631, 0.5737], ["O", 0.8116, 0.3775, 0.6765], ["O", 0.6643, 0.938, 0.7413], ["Hf", 0.2434, 0.5806, 0.5417], ["Hf", 0.1417, 0.7424, 0.6525], ["Hf", 0.2403, 0.2569, 0.5442], ["O", 0.8208, 0.5603, 0.5863], ["O", 0.6174, 0.5395, 0.4943], ["O", 0.8123, 0.8278, 0.3796], ["Hf", 0.868, 0.7899, 0.5916], ["O", 0.439, 0.4126, 0.5814], ["O", 0.8745, 0.7994, 0.5063], ["Mg", 0.0865, 0.6643, 0.7829], ["O", 0.9717, 0.6691, 0.6987], ["O", 0.0428, 0.1604, 0.5612], ["O", 0.3284, 0.5759, 0.3073], ["O", 0.1904, 0.9282, 0.6821], ["O", 0.3529, 0.8608, 0.6401], ["O", 0.9464, 0.9991, 0.8143], ["Mg", 0.6874, 0.6787, 0.8834], ["O", 0.3106, 0.5913, 0.6218], ["O", 0.3087, 0.7506, 0.4901], ["Hf", 0.0116, 0.287, 0.6187], ["O", 0.8875, 0.8996, 0.2811], ["O", 0.1517, 0.3391, 0.3824], ["O", 0.6375, 0.1458, 0.2876], ["O", 0.7724, 0.5905, 0.3974], ["O", 0.4572, 0.81, 0.2476], ["Hf", 0.3798, 0.309, 0.6742], ["Hf", 0.4556, 0.8444, 0.7133], ["O", 0.2208, 0.2492, 0.854], ["Mg", 0.3559, 0.0897, 0.4656], ["O", 0.6088, 0.9892, 0.526], ["O", 0.4236, 0.9625, 0.7687], ["O", 0.1226, 0.0846, 0.3457], ["O", 0.5121, 0.0466, 0.4425], ["Hf", 0.0913, 0.1918, 0.7925], ["O", 0.52, 0.675, 0.421], ["Mg", 0.1029, 0.0347, 0.6597], ["O", 0.2588, 0.4271, 0.5057], ["Hf", 0.7689, 0.9876, 0.6585], ["O", 0.911, 0.9241, 0.6626], ["O", 0.0679, 0.8449, 0.5869], ["O", 0.9869, 0.384, 0.2724], ["O", 0.9181, 0.1709, 0.6991], ["O", 0.8272, 0.203, 0.4815], ["O", 0.6086, 0.3211, 0.8508], ["O", 0.5129, 0.2675, 0.4903], ["O", 0.6209, 0.6164, 0.2919], ["O", 0.6648, 0.2797, 0.3806], ["O", 0.8249, 0.1382, 0.5971], ["O", 0.9011, 0.1965, 0.8141], ["Hf", 0.136, 0.4641, 0.3298], ["O", 0.6999, 0.5364, 0.7534], ["Hf", 0.8269, 0.7246, 0.3138], ["Hf", 0.7819, 0.5393, 0.678], ["O", 0.4438, 0.5169, 0.6876], ["O", 0.7045, 0.8899, 0.4633], ["Hf", 0.2624, 0.0027, 0.7618], ["O", 0.4222, 0.6691, 0.7577], ["O", 0.9519, 0.4134, 0.3857], ["O", 0.5966, 0.0305, 0.6587], ["O", 0.3313, 0.9853, 0.539], ["O", 0.0189, 0.639, 0.4708], ["O", 0.1588, 0.6456, 0.3552], ["O", 0.6958, 0.6517, 0.6366], ["Mg", 0.2619, 0.2477, 0.3939], ["O", 0.6502, 0.0487, 0.857], ["O", 0.561, 0.8015, 0.6486], ["Hf", 0.6228, 0.4097, 0.5592], ["Hf", 0.8119, 0.2919, 0.3179], ["Hf", 0.5065, 0.067, 0.3526], ["O", 0.5869, 0.3802, 0.6515], ["O", 0.202, 0.3288, 0.6547], ["Mg", 0.5043, 0.9019, 0.5909], ["Hf", 0.1666, 0.8178, 0.5132], ["O", 0.7656, 0.893, 0.5785], ["O", 0.328, 0.931, 0.3107], ["Hf", 0.6474, 0.1788, 0.5003], ["Hf", 0.5089, 0.8473, 0.4548], ["Hf", 0.7255, 0.7263, 0.4517], ["O", 0.9537, 0.0808, 0.4404], ["Mg", 0.9216, 0.8116, 0.8113], ["O", 0.9309, 0.481, 0.7948], ["Hf", 0.6218, 0.2128, 0.6716], ["H", 0.9156, 0.5372, 0.2724], ["H", 0.5951, 0.6403, 0.2563], ["H", 0.4713, 0.8841, 0.2231], ["H", 0.4366, 0.7345, 0.2226], ["H", 0.8885, 0.2294, 0.8504], ["H", 0.6371, 0.8804, 0.9156], ["H", 0.3002, 0.662, 0.8189], ["H", 0.1785, 0.5488, 0.8506]]}, "structure_after_r2scan": {"lattice_angstrom": [[11.424, 0.0, 0.0], [-5.712, 9.894, 0.0], [0.0, 0.0, 23.264]], "sites_fractional": [["W", 0.168, 0.665, 0.0704], ["Se", 0.8345, 0.3319, 0.9986], ["Se", 0.8345, 0.3322, 0.1426], ["W", 0.3343, 0.9981, 0.0706], ["Se", 0.0018, 0.6651, 0.9982], ["Se", 0.0019, 0.6647, 0.1428], ["W", 0.1674, 0.1645, 0.0703], ["Se", 0.8369, 0.8324, 0.9992], ["Se", 0.8341, 0.8304, 0.1423], ["W", 0.3337, 0.4969, 0.07], ["Se", 0.0007, 0.1646, 0.9985], ["Se", 0.0015, 0.1652, 0.1429], ["W", 0.5004, 0.8317, 0.071], ["Se", 0.1669, 0.4976, 0.9985], ["Se", 0.1681, 0.4978, 0.1423], ["W", 0.5008, 0.3309, 0.0704], ["Se", 0.1676, 0.9976, 0.9985], ["Se", 0.1678, 0.9983, 0.1425], ["W", 0.6682, 0.6649, 0.0701], ["Se", 0.3349, 0.3306, 0.9981], ["Se", 0.3341, 0.3311, 0.1422], ["W", 0.8356, 0.9986, 0.0709], ["Se", 0.5001, 0.6647, 0.9989], ["Se", 0.5002, 0.6633, 0.1416], ["W", 0.6674, 0.1669, 0.071], ["Se", 0.3346, 0.8318, 0.9985], ["Se", 0.334, 0.8315, 0.1426], ["W", 0.8355, 0.499, 0.0704], ["Se", 0.5007, 0.1645, 0.9985], ["Se", 0.5003, 0.1647, 0.143], ["W", 0.0017, 0.8308, 0.0707], ["Se", 0.6681, 0.4978, 0.9984], ["Se", 0.6679, 0.4984, 0.1421], ["W", 0.0009, 0.3312, 0.0707], ["Se", 0.6682, 0.0007, 0.0007], ["Se", 0.6686, 0.9997, 0.1422], ["O", 0.4924, 0.8806, 0.3698], ["O", 0.0403, 0.4185, 0.5518], ["O", 0.8502, 0.5285, 0.2973], ["O", 0.3754, 0.1346, 0.3753], ["Hf", 0.6189, 0.4014, 0.4203], ["O", 0.1268, 0.3809, 0.7655], ["Mg", 0.9757, 0.2652, 0.4205], ["Mg", 0.9333, 0.5123, 0.5324], ["O", 0.8667, 0.1585, 0.3439], ["Mg", 0.4714, 0.5714, 0.3452], ["O", 0.2205, 0.6874, 0.7178], ["O", 0.2653, 0.159, 0.6112], ["Mg", 0.3251, 0.027, 0.6187], ["Hf", 0.4174, 0.3184, 0.841], ["O", 0.1942, 0.9137, 0.4344], ["Mg", 0.7707, 0.4917, 0.8235], ["O", 0.3686, 0.1214, 0.8273], ["O", 0.7568, 0.4008, 0.4916], ["Hf", 0.9311, 0.0266, 0.3528], ["Mg", 0.4375, 0.5192, 0.4692], ["O", 0.1821, 0.1343, 0.7348], ["Hf", 0.5096, 0.6285, 0.6074], ["O", 0.4229, 0.1537, 0.6934], ["O", 0.4178, 0.3635, 0.7607], ["Hf", 0.5492, 0.589, 0.7661], ["Hf", 0.1958, 0.9567, 0.3524], ["O", 0.6897, 0.2172, 0.7529], ["Hf", 0.746, 0.9614, 0.8149], ["O", 0.8359, 0.6615, 0.863], ["O", 0.4657, 0.6731, 0.5294], ["O", 0.2156, 0.6389, 0.8378], ["O", 0.1061, 0.8452, 0.7948], ["Hf", 0.2438, 0.5121, 0.7019], ["Hf", 0.5597, 0.134, 0.8164], ["O", 0.0192, 0.7767, 0.3405], ["O", 0.0496, 0.4463, 0.6735], ["Hf", 0.9122, 0.3372, 0.7397], ["O", 0.4569, 0.4168, 0.3938], ["O", 0.2521, 0.1829, 0.4718], ["O", 0.5157, 0.5263, 0.8494], ["Hf", 0.8395, 0.0444, 0.5119], ["Hf", 0.9812, 0.6035, 0.3859], ["O", 0.6845, 0.8503, 0.8916], ["O", 0.6151, 0.2294, 0.5798], ["O", 0.7068, 0.7635, 0.7955], ["Mg", 0.3495, 0.7647, 0.3142], ["O", 0.127, 0.6643, 0.5714], ["O", 0.8064, 0.3795, 0.6748], ["O", 0.6603, 0.9383, 0.7387], ["Hf", 0.2409, 0.5806, 0.5387], ["Hf", 0.1367, 0.7427, 0.6504], ["Hf", 0.2386, 0.2594, 0.5412], ["O", 0.8188, 0.5618, 0.5835], ["O", 0.6174, 0.5393, 0.49], ["O", 0.8103, 0.8279, 0.3752], ["Hf", 0.8677, 0.7914, 0.589], ["O", 0.4372, 0.4148, 0.5772], ["O", 0.8739, 0.7998, 0.5035], ["Mg", 0.085, 0.6642, 0.7818], ["O", 0.966, 0.6714, 0.6954], ["O", 0.0406, 0.1607, 0.558], ["O", 0.33, 0.5783, 0.3021], ["O", 0.1823, 0.9288, 0.6802], ["O", 0.3471, 0.8629, 0.6401], ["O", 0.9421, 0.9995, 0.8116], ["Mg", 0.6835, 0.6813, 0.8797], ["O", 0.3077, 0.5919, 0.6187], ["O", 0.3091, 0.7524, 0.4882], ["Hf", 0.008, 0.2874, 0.6155], ["O", 0.8995, 0.9031, 0.278], ["O", 0.1556, 0.3428, 0.3788], ["O", 0.6412, 0.1325, 0.2855], ["O", 0.7761, 0.5918, 0.3947], ["O", 0.5112, 0.8382, 0.2549], ["Hf", 0.3772, 0.3113, 0.6712], ["Hf", 0.4536, 0.846, 0.7108], ["O", 0.2185, 0.2518, 0.8533], ["Mg", 0.3595, 0.0913, 0.4637], ["O", 0.6098, 0.989, 0.5239], ["O", 0.4191, 0.9631, 0.7657], ["O", 0.1268, 0.0863, 0.3436], ["O", 0.5164, 0.05, 0.4404], ["Hf", 0.0881, 0.1933, 0.7921], ["O", 0.5209, 0.6755, 0.4177], ["Mg", 0.0982, 0.04, 0.6592], ["O", 0.2548, 0.4267, 0.5016], ["Hf", 0.7631, 0.988, 0.6541], ["O", 0.9071, 0.9253, 0.6597], ["O", 0.0686, 0.8466, 0.5832], ["O", 0.9879, 0.3854, 0.2682], ["O", 0.9119, 0.172, 0.6953], ["O", 0.8279, 0.202, 0.4769], ["O", 0.6043, 0.3207, 0.8486], ["O", 0.5167, 0.2688, 0.4865], ["O", 0.6233, 0.6398, 0.2876], ["O", 0.6658, 0.2822, 0.3742], ["O", 0.822, 0.1388, 0.5929], ["O", 0.8958, 0.1964, 0.8122], ["Hf", 0.1384, 0.4665, 0.3256], ["O", 0.6956, 0.5381, 0.751], ["Hf", 0.8308, 0.7261, 0.3102], ["Hf", 0.777, 0.5407, 0.6755], ["O", 0.4413, 0.5184, 0.6844], ["O", 0.7056, 0.8902, 0.4599], ["Hf", 0.2578, 0.0027, 0.7596], ["O", 0.4181, 0.6691, 0.7546], ["O", 0.9522, 0.413, 0.3808], ["O", 0.5938, 0.0342, 0.6555], ["O", 0.3377, 0.9845, 0.5382], ["O", 0.0239, 0.6404, 0.4672], ["O", 0.1612, 0.6471, 0.3511], ["O", 0.6929, 0.6537, 0.6336], ["Mg", 0.2648, 0.2488, 0.3913], ["O", 0.6434, 0.0462, 0.8551], ["O", 0.5564, 0.8058, 0.6437], ["Hf", 0.622, 0.4117, 0.5557], ["Hf", 0.8138, 0.2899, 0.3139], ["Hf", 0.5077, 0.0675, 0.3512], ["O", 0.5827, 0.3816, 0.6484], ["O", 0.1985, 0.3299, 0.6513], ["Mg", 0.4928, 0.9124, 0.5869], ["Hf", 0.168, 0.82, 0.5104], ["O", 0.7652, 0.893, 0.575], ["O", 0.331, 0.933, 0.3075], ["Hf", 0.6509, 0.1809, 0.4989], ["Hf", 0.5098, 0.8471, 0.4531], ["Hf", 0.7267, 0.727, 0.448], ["O", 0.9565, 0.0805, 0.4371], ["Mg", 0.9207, 0.8135, 0.8102], ["O", 0.9277, 0.4809, 0.7921], ["Hf", 0.6167, 0.2148, 0.6694], ["H", 0.9135, 0.5414, 0.2669], ["H", 0.5893, 0.5975, 0.2509], ["H", 0.576, 0.9343, 0.2603], ["H", 0.5609, 0.7893, 0.2574], ["H", 0.8803, 0.2297, 0.8479], ["H", 0.6443, 0.8883, 0.9163], ["H", 0.2989, 0.6618, 0.8168], ["H", 0.1764, 0.5435, 0.8459]]}, "definitions": "The barrier for holes is the channel's valence edge less the insulator's, and that for electrons is the insulator's conduction edge less the channel's. By our own rule, the glass's valence edge passes over one filled level for every 20 anions, which in oxides usually puts it 0.2 to 0.7 eV under the highest, and with nitrogen can put it further. Its conduction edge passes over up to as many empty levels that are spread over fewer than ten atoms.", "run_times": ["r²SCAN and HSE06 on the channel in our DFT code, 2 runs (3 to 12 atoms): 24 to 45 s each on 16 vCPUs (AMD EPYC, Intel Xeon).", "melt, quench and vibrations of the glass with PET-MAD, 6 runs (108 atoms): 838 to 2,374 s each on 4 vCPUs (AMD EPYC, Intel Xeon).", "r²SCAN relaxation of the glass in our DFT code, 6 runs (108 atoms): 96 to 877 s each on 16 vCPUs (AMD EPYC).", "levels of the glass in our DFT code, once with HSE06 and twice with dielectric-dependent PBE0, 6 runs (108 atoms): 447 to 866 s each on 16 vCPUs (AMD EPYC).", "melt and quench of the film with PET-MAD, 16 runs (139 atoms): 1,595 to 2,445 s each on 4 vCPUs (AMD EPYC).", "relaxation of the sheet on the film with PET-MAD and D3, 16 runs (175 atoms): 423 to 785 s each on 4 vCPUs (AMD EPYC).", "r²SCAN+rVV10 relaxation of the stack in our DFT code, 16 runs (175 atoms): 116 to 274 s each on 16 vCPUs (AMD EPYC, Intel Xeon)."]}